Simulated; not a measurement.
{"formula": "La3Rh2IrSn3", "space_group": "P-62m", "property": "orbital make-up of the electronic states", "method": {"name": "r²SCAN, with Löwdin's projections of the states", "program": "our DFT code", "known_error": "In our tests on 61 crystals, our DFT code and VASP agreed within 0.05 eV on a centre and 1 point on a share nine times in ten, but another choice of orbitals often changes a share by 10 to 60% of itself, and typically moves a centre by 0.1 eV, or by 0.3 for an early metal's d and 0.7 for a metal's p."}, "notes": ["Our DFT code projects the states on free atoms' orbitals, made orthogonal by Löwdin's method, and our own script averages over energy, so counts and shares are approximate.", "A shell's centre is the mean energy of the middle 80% of its filled states, over all its element's atoms, and its marks are the means around their 10% and 90% points. Its count includes its share of the bonds, so a formally empty shell has one too.", "Energies are from the Fermi level, and states are counted down to −12 eV, or −17 for La 5d, Sn 5s and Sn 5p. A shell may have gaps between its marks, so its centre is a mean and needn't be a level. Weight in a distant band can pull a mark far out, and the centre too.", "Densities of states are of both spins, and are converged to about 5%, except beside narrow peaks and in dips. Those at the Fermi level are averaged over about 0.1 eV, so beside a steep edge they take in its tail.", "The rest of the states lies in shells that aren't named, such as most elements' outer s, or in no orbital, as between the atoms. Most metals' empty p shells aren't projected on, so their neighbours' counts and shares take in part of that weight.", "The d shell of La is wide enough to take in part of the neighbours' states, so its weight in the filled states and at the Fermi level can be too high.", "The f shell of La is empty in the free atom, so its count is mixed in from other states, and its weight in the filled states and at the Fermi level depends much on the projection.", "These states are calculated without spin–orbit coupling, which would split Ir 5d and Sn 5p."], "structure": {"cell": {"a": 7.523, "c": 4.237}, "sites": [["La", "3f", 0.4153, 0, 0], ["Rh", "2d", "1/3", "2/3", 0.5], ["Ir", "1a", 0, 0, 0], ["Sn", "3g", 0.7546, 0, 0.5]], "relaxed_in": "r²SCAN", "starting_structure": "a calculated one from the Open Quantum Materials Database"}, "values": {"filled_shells": {"La 5d": {"electrons_per_atom": 2.2, "centre_eV": -2.37, "lower_mark_eV": -6.1, "upper_mark_eV": -0.4}, "La 4f": {"electrons_per_atom": 0.2, "centre_eV": -1.64, "lower_mark_eV": -3.5, "upper_mark_eV": -0.3}, "Rh 4d": {"electrons_per_atom": 8.4, "centre_eV": -2.14, "lower_mark_eV": -3.1, "upper_mark_eV": -1.1}, "Ir 5d": {"electrons_per_atom": 8.1, "centre_eV": -2.53, "lower_mark_eV": -4.3, "upper_mark_eV": -1.2}, "Sn 5s": {"electrons_per_atom": 1.3, "centre_eV": -7.55, "lower_mark_eV": -9.4, "upper_mark_eV": -3.8}, "Sn 5p": {"electrons_per_atom": 2.7, "centre_eV": -2.75, "lower_mark_eV": -6.2, "upper_mark_eV": -0.5}}, "states_at_the_fermi_level_per_eV_per_atom": 0.79, "mean_states_per_eV_per_atom_in_ranges_from_the_fermi_level": {"−1.5 to 0 eV": 0.7, "−0.3 to 0 eV": 0.59, "0 to 0.3 eV": 0.59, "0 to 1.5 eV": 0.42}, "shares_at_the_fermi_level_percent": {"La 5d": 36, "Sn 5p": 28, "Rh 4d": 15, "Ir 5d": 7, "La 4f": 5, "Sn 5s": 1, "the rest": 8}, "states_at_the_fermi_level_per_eV_per_atom_of_its_element": {"La 5d": 0.85, "La 4f": 0.11, "Rh 4d": 0.55, "Ir 5d": 0.52, "Sn 5s": 0.025, "Sn 5p": 0.67}}, "ground_state": {"method": "r²SCAN", "program": "our DFT code", "energy_above_hull_meV_per_atom": 2, "magnetic_order": "none"}, "notes_on_the_results": {"notes": ["Within 1.5 eV of the Fermi level the density of states, per eV and atom and averaged over about 0.1 eV, is highest (0.96) at −1.35 eV. Within 1.5 eV of the Fermi level it is lowest (0.23) at +0.65 eV."]}, "run_times": {"this_property": ["Our DFT code, r²SCAN single point with density of states (9 atoms, 324 k-points, 1,600-point k-mesh for the density of states): 34 s on 16 vCPUs (AMD EPYC)."]}}